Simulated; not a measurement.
{"fragment": "CH3CH2CH2C", "formula": "C4H7", "face": "Ni(111)", "about": "Part of a network of reactions for the thermal atomic layer deposition of Ni on itself. The slab was cut from the crystal at rev-vdW-DF2's lattice (a = 3.497 Å), and is 6.1 Å thick, with its lowest 50% of atoms held. It's a magnet in rev-vdW-DF2, with up to 0.7 μB on an atom, and the learned potentials that proposed its structures take no spin. In rev-vdW-DF2's tests of this slab with Cl, CO and an adatom, a finer k-mesh than the energies' moved an energy of adsorption by up to 0.01 eV (0.8%), a wider cell (where the site was the same) by 0.007 eV (0.4%), and more held layers by 0.01 eV (0.6%), where the percentages are of those energies' mean size. r²SCAN+rVV10 makes the clean slab a stronger magnet than rev-vdW-DF2 does (0.81 μB an atom against 0.65), and can stand apart on it: counted from CH₄ and H₂, it puts a C atom 0.48 eV higher, against at most 0.13 on the pure metals without spin.", "method": "Plane-wave PAW DFT. rev-vdW-DF2 made the structures and vibrations, from starts that learned potentials proposed, and r²SCAN+rVV10, optB88-vdW and RPBE are single points on those structures. optB88-vdW is close kin to rev-vdW-DF2, so their agreement shows little, and RPBE has no dispersion, so it binds large fragments too weakly. A star marks what is adsorbed. Each fragment is alone in its cell on a clean face, where a film that grows is crowded and rough. Energies are electronic, with no zero-point energy unless they say so. The slab is Ni64, with its lowest 32 atoms held, in a cell of 0.85 nm² by 25 Å, with a dipole correction. Its k-mesh is 2×2 shifted for structures and 3×3 shifted for energies, which are extrapolated from a Gaussian smearing of 0.2 eV. Each energy had a search for lower electronic states. rev-vdW-DF2's also tested for a magnet, and the other methods have spin only where it found one. Free molecules and solids were relaxed in rev-vdW-DF2 too, in cells and meshes of their own, and each method has one cutoff for them and the slab. Atoms count as bonded within 1.22 times the sum of their covalent radii plus 0.1 Å, and hollows of different stacking aren't told apart. Wavenumbers are with the slab held still, so by the reduced mass the stretch of a bond to one of its atoms is too low, by up to about half where that atom is much the lighter.", "search": "The learned potential PET-MAD relaxed 112 starts, which were made by docking it at random sites. It then tried 64 changes to the lowest. Another learned potential relaxed 144 more starts. DFT relaxed 5 of the proposed structures.", "known_errors": ["Against 9 binding energies of H, O and small molecules on Ru, Rh and Ir, derived from measurements, the mean absolute error was 0.33 eV (29% of the mean size) in rev-vdW-DF2, 0.49 (43%) in r²SCAN+rVV10, 0.33 (29%) in optB88-vdW and 0.29 (25%) in RPBE. In rev-vdW-DF2, all of them were too strong. RPBE's error is mostly that of NH₃ and two alkanes, which it binds too weakly or not at all. In rev-vdW-DF2, 7 differences between them of over 0.2 eV (0.61 on average) were 25% off, and 100% had the right sign. So rev-vdW-DF2 missed our pass mark (0.2 eV and 25%, with differences under 50% off and 85% right in sign). Trends between faces are barely tested. No measured case had a halogen, a precursor or a large ligand, or was on Mo or a compound.", "A random 75 early fragments were searched again, about three times as hard and from another seed. In rev-vdW-DF2 that found a state over 0.1 eV lower (3% of a mean formation energy) in 6 of them, by at most 0.8 eV. The larger ones among them had had about 50 to 65 starts on PET-MAD, where later ones have 112."], "formation_energy_eV": {"reaction": "4 CH4(g) → CH3CH2CH2C* + 4.5 H2(g)", "rev-vdW-DF2": 2.34, "r²SCAN+rVV10": 2.8, "optB88-vdW": 2.33, "RPBE": 3.65, "range": "1.32 eV, 47% of their mean size (0.47 eV without RPBE)", "signs": "agree"}, "in_rev-vdW-DF2": {"bonded": "C to 3 Ni", "bonds_to_the_slab_Å": {"C1–Ni(s)": [1.85, 1.85, 1.85]}, "own_bonds_Å": {"C1–C2": 1.49, "C2–C5": 1.54, "C5–C8": 1.52}, "bader_charge_e": -0.29, "bader_charges_e": {"C1": -0.43, "C2": 0.04, "C5": 0.06, "C8": 0.02}, "work_function_eV": {"clean": 5.33, "with_it": 4.63}, "d_band_centre_of_the_bonded_atoms_when_clean_eV": -1.46, "moment_of_the_cell_μB": {"clean": 41.45, "with_it": 39.67}, "largest_move_of_a_slab_atom_Å": 0.09, "wavenumbers_cm-1": "57 76 100 142 174 252 363 391 419 549 747 807 856 1001 1025 1044 1089 1178 1216 1282 1314 1354 1378 1412 1426 1434 2850 2895 2918 2932 2954 2972 3008", "poses_and_their_eV_above_it_on_the_structures_mesh": [["C to 3 Ni", 0.0], ["C to 3 Ni", 0.02]], "structure_Å": "C1 0.00 0.00 1.26; C2 -0.02 -0.05 2.75; H3 1.02 -0.13 3.12; H4 -0.53 -0.99 3.04; C5 -0.72 1.14 3.43; H6 -0.91 0.86 4.48; H7 -1.71 1.28 2.96; C8 0.08 2.44 3.38; H9 1.07 2.32 3.85; H10 -0.45 3.26 3.88; H11 0.26 2.76 2.34; Ni(s) 1.25 0.71 0.09; Ni(s) 0.01 -1.43 0.09; Ni(s) -1.24 0.71 0.08"}, "run_times": ["a search for a fragment's poses with the learned potential PET-MAD (75 atoms): 394 s on 16 vCPUs (AMD EPYC).", "relaxations with a learned potential, and not DFT (75 atoms): 20 s on one shared H100.", "rev-vdW-DF2 relaxation of a slab, 6 runs (64 to 75 atoms): 78 to 670 s each on 16 vCPUs (AMD EPYC, Intel Xeon).", "rev-vdW-DF2 single point on a slab, with a search for lower electronic states, 3 runs (64 to 75 atoms): 123 to 404 s each on 16 vCPUs (AMD EPYC, Intel Xeon).", "r²SCAN+rVV10 single point on a slab, with a search for lower electronic states, 2 runs (64 to 75 atoms): 859 to 1,937 s each on 16 vCPUs (AMD EPYC, Intel Xeon).", "optB88-vdW single point on a slab, with a search for lower electronic states, 2 runs (64 to 75 atoms): 170 to 463 s each on 16 vCPUs (AMD EPYC, Intel Xeon).", "RPBE single point on a slab, with a search for lower electronic states, 2 runs (64 to 75 atoms): 187 to 196 s each on 16 vCPUs (Intel Xeon).", "rev-vdW-DF2 force constants of an adsorbate by finite differences in the DFT code, 2 runs (75 atoms): 763 to 2,335 s each on 16 vCPUs (AMD EPYC, Intel Xeon)."]}